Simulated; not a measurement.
{"formula": "Rb2SrU2S7", "space_group": "I4/mmm", "property": "electric field gradients and quadrupole couplings", "method": {"name": "r²SCAN+rVV10", "program": "dft", "known_error": "In our tests on 74 crystals, none a known magnet or with a U, 83 quadrupole couplings lay typically 10% from the measured ones, but small ones can be far off, and in four salts with nearly degenerate d orbitals Fe's Mössbauer splittings were mostly 1.6 to 3 times too large."}, "notes": ["The gradients are for atoms at rest. Vzz is the tensor's principal value of largest size. A coupling is the size of eQVzz/h, for the isotope's tabulated quadrupole moment Q (Stone, IAEA, INDC(NDS)-0833, 2021). A site's number counts its element's sites in the structure's order.", "Spin–orbit coupling is left out, which can move the gradients at and beside U. In our tests it moved some heavy elements' by next to nothing, and Bi's in Bi₂Se₃ by over half.", "The gradients are those of the magnetic state, whose order, uneven filling of the orbitals or slight distortion can give a site a gradient or an asymmetry that the structure's symmetry forbids. Where it makes a site's atoms differ, the largest is given. An NQR line leaves out the hyperfine field of that order, which would split it.", "The remaining notes are on the crystal's structure and ground state.", "A partly filled 5f shell has several states in r²SCAN, and a calculation can end in one that is up to 0.1 eV per atom above the lowest, with another gap and another ranking of the magnetic orders.", "The ground state's moments on uranium are the spins alone, without the orbital moments that spin–orbit coupling brings. The real moments on uranium, and their order, may be quite different, or they may vanish.", "r²SCAN puts the filled 5f levels of uranium too high and the empty ones too low, so the real gap may be much wider than r²SCAN's.", "With spin–orbit coupling a gap in r²SCAN+rVV10 is usually too narrow, so it needn't be nearer the real one than the gap without.", "r²SCAN+rVV10 can choose the wrong magnetic order, or give one to a crystal that really has none."], "caution": "The crystal's structure or ground state is in some doubt; see the notes after the results.", "values": {"sites": {"Rb": {"Vzz_1e21_V_per_m2": -0.35, "asymmetry": 0.03, "Vzz_axis": "along c (towards a neighbouring S)", "isotope": "87Rb", "quadrupole_coupling_size_MHz": 1.14, "highest_NQR_line_MHz": 0.57}, "Sr": {"Vzz_1e21_V_per_m2": -0.26, "asymmetry": 0.02, "isotope": "87Sr", "quadrupole_coupling_size_MHz": 1.89, "highest_NQR_line_MHz": 0.314}, "U": {"Vzz_1e21_V_per_m2": null}, "S1": {"Vzz_1e21_V_per_m2": 1.48, "asymmetry": 0.0, "isotope": "33S", "quadrupole_coupling_size_MHz": 2.48, "highest_NQR_line_MHz": 1.24}, "S2": {"Vzz_1e21_V_per_m2": -2.48, "asymmetry": 0.0, "isotope": "33S", "quadrupole_coupling_size_MHz": 4.17, "highest_NQR_line_MHz": 2.08}, "S3": {"Vzz_1e21_V_per_m2": 1.63, "asymmetry": 0.09, "isotope": "33S", "quadrupole_coupling_size_MHz": 2.74, "highest_NQR_line_MHz": 1.37}}}, "structure": {"cell": {"a": 5.185, "c": 26.44}, "sites": [["Rb", "4e", 0, 0, 0.1842], ["Sr", "2a", 0, 0, 0], ["U", "4e", 0, 0, 0.4025], ["S", "2b", 0, 0, 0.5], ["S", "4e", 0, 0, 0.3097], ["S", "8g", 0, 0.5, 0.0853]], "relaxed_in": "r²SCAN+rVV10", "starting_structure": "a calculated one from the Alexandria database"}, "ground_state": {"method": "r²SCAN+rVV10", "program": "dft", "energy_above_hull_meV_per_atom": 69, "magnetic_order": "antiferromagnetic", "kind_of_order_is_decided_in_this_method": false}, "notes_on_the_results": {"notes": ["In 10²¹ V/m², Vzz comes out as −9.83 (asymmetry 0.01) at U. That isn't given as a value, since the f shell may be partly filled, and this calculation can't be relied on for which of its orbitals are filled.", "The remaining notes are on the crystal's structure and ground state.", "Its orders lie further apart than couplings of spins could put them, mostly by their fillings of the 5f orbitals, so the order is in doubt."]}, "run_times": {"this_property": ["r²SCAN+rVV10 single point with electric field gradients (24 atoms, 75 k-points, spin-polarised): 36 s on 16 vCPUs (Intel Xeon)."]}}